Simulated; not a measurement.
{"formula": "Mn3ZnC", "space_group": "Pm-3m", "property": "vacancy", "of": {"defect": "C vacancy", "charge": 0}, "method": {"name": "r²SCAN supercell, relaxed in a fixed cell", "program": "dft", "known_error": "In 25 pure metals the vacancy's energy was 0.3 eV from the measured one on average and up to 1.1 eV off; no alloy or metallic compound was checked, and of magnetic compounds only two oxides, whose O vacancies were 0.3 and 0.9 eV too high."}, "notes": ["It is in a ferromagnetic supercell of 60 atoms that repeats every 9.7 Å.", "In the compound the chemical potential of C is at most its element's, and wherever it is lower, the vacancy costs less by as much.", "The remaining notes are on the crystal's structure and ground state.", "A non-collinear magnetic order, of which none was calculated, may be lower.", "r²SCAN can give a metal moments that are too large, or that the real one lacks, and can choose the wrong order.", "r²SCAN's large moments on Mn made several metals' volumes over 5% too large in our tests."], "caution": "The crystal's structure or ground state is in some doubt; see the notes after the results.", "values": {"formation_energy_with_its_atom_put_in_its_element_eV": 1.02, "the_same_with_no_atom_moved_eV": 1.05, "element_as": "graphite (space group P6_3/mmc)", "change_of_net_moment_muB": 1.5}, "structure": {"cell": {"a": 3.97}, "sites": [["Mn", "3c", 0, 0.5, 0.5], ["Zn", "1a", 0, 0, 0], ["C", "1b", 0.5, 0.5, 0.5]], "relaxed_in": "r²SCAN", "starting_structure": "a calculated one from the Materials Project"}, "ground_state": {"method": "r²SCAN", "program": "dft", "energy_above_hull_meV_per_atom": 0, "magnetic_order": "ferromagnetic", "kind_of_order_is_decided_in_this_method": false}, "notes_on_the_results": {"notes": ["Relaxing moves the nearest atoms: 6 Mn by 0.03 Å inwards.", "A learned potential (PET-OMat) gave DFT its first guess, and found no other low minimum by pushing the atoms around this vacancy.", "The remaining notes are on the crystal's structure and ground state.", "The magnetic order is undecided, since the lowest states are too close to rank with confidence."]}, "run_times": {"this_property": ["The learned potential PET-OMat, relaxations of a supercell with a vacancy (59 atoms, 1 defect position): 51 s on 16 vCPUs (AMD EPYC).", "r²SCAN relaxation in a fixed cell, 2 runs (3×3×3 k-mesh, spin-polarised, 4 steps): 65 s (60 atoms) and 78 s (59 atoms) on 16 vCPUs (AMD EPYC).", "r²SCAN single point, 2 runs (5 atoms, spin-polarised): 11 s (324 k-points) and 49 s (2,304 k-points) on 4 vCPUs (AMD EPYC).", "r²SCAN single point, 2 runs (59 atoms, spin-polarised): 54 s (3×3×3 k-mesh) and 4.1 min (192 k-points) on 16 vCPUs (AMD EPYC).", "Together these used 2.3 vCPU-hours.", "Its runs, timed or not, include those on the perfect crystal, but not any shared ones behind its element's energy."]}}